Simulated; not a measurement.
{"material": "Nb on Ga₂AsP(001)", "family": "semiconductors under one contact", "design": {"semiconductor": "Ga2AsP", "face": "(001)", "contact": "Nb"}, "name": "Nb on Ga₂AsP(001)", "semiconductor": "Ga2AsP", "semiconductor_face": "(001)", "contact": "Nb", "contact_structure": "bcc", "contact_space_group": "Im-3m", "spin": "none, so any magnetic order is left out", "terminating_element": null, "segregated_element": null, "method": "Periodic cells of alternating semiconductor and contact, each with two interfaces and its own orientation of the contact, which takes the strain. The learned potential PET-MAD chose each cell's endings and arrangement. Our DFT code then relaxed all but the semiconductor's middle in r²SCAN (PAW, 480 eV). A barrier joins r²SCAN's Fermi level to the bulk's HSE06 band edges through the electrostatic potential in that middle, with spin–orbit coupling in the valence edge. It and the interface energy are means of the cell's two interfaces. The interface energy is against the bulk semiconductor and the strained contact, whose strain energy is the learned potential's, at the chemical potentials given, which are in the middle of any range that is left free, and against the pure element for any added atoms. That with no reservoir has each cell at the potentials that favour it least, of those that the two crystals allow with the difference between the two mixed elements held as given. A relaxation has settled once its forces are under 0.12 eV/Å and the next step promises under 0.03 eV, or once they are under 0.35 eV/Å and two steps have gained under 0.03 eV.", "check_against_measurements": {"summary": "The calculated electron barriers were compared with 84 published values, for cleanly laid metals and a few silicides on 16 semiconductors, and their difference between two semiconductors under one contact was 0.42 eV off (root mean square), or 0.38 eV without two partly finished cases. Diamond, SiC, GaN and ZnO were then set aside, as their barriers had been 0.6 to 1.2 eV off in separate checks of changing the contact, and on the other eleven it was 0.30 eV off, against 0.58 eV for predicting none, with barriers that were 0.16 eV too low on average, and nearly 0.4 eV on ZnS, ZnTe and CdTe. The difference between two contacts on one III–V crystal was worse than predicting none, and so was that between two nitrides or other such compounds on Si or Ge. On Ge, counting a later comparison, six of the seven contacts that were calculated under 0.35 eV measure 0.49 to 0.60. The ordered alloys, InAs, GaSb, AlSb, AlP, BP, BAs, BeTe, CdSe, the polar faces of CdS, compound contacts on any of these but Si and Ge, hole barriers, interface energies and the effect of changing the face are unchecked.", "properties": {"electron barrier": {"bar": "missed, with an error in a change of 0.42 eV, against a bar of 0.40 and 1.50 for predicting no change, once two partly finished cases are counted", "least_change_taken_as_resolved": "0.45 eV"}}, "failed": {"a barrier's change between two contacts on one III–V crystal": "an error in a change of 0.22 eV, against a bar of 0.40 and 0.17 for predicting no change", "a barrier's change between two nitrides or other such compounds on Si or Ge": "an error in a change of 0.36 eV, against a bar of 0.40 and 0.26 for predicting no change"}}, "notes": ["arsenic's chemical potential is against its layers as r²SCAN relaxed them, which lie much further apart than in grey arsenic", "every interface is clean and at 0 K; the search lets the outer 3 to 4 Å of each crystal mix, which for a reactive metal can take up most or all of the contact, as that may be only 11 Å thick", "the search is short and can miss the lowest arrangement, and the barriers have no image lowering or band bending", "the k-mesh is shifted to leave out the zone's centre, so states at a band's very edge aren't sampled; a negative barrier means that the Fermi level lies in the band, and its size is rough", "VASP supplied the band edges' small steps from the k-mesh to the true extrema, and the spin–orbit shift", "the two mixed elements' chemical potentials differ as the energies of formation of GaAs and GaP do, or as nearly as the contact allows", "Ga₂AsP is an ordered crystal, which stands for the alloy with equal parts"], "caution": "Some of these results are doubtful; see the notes after them.", "electron_barrier_eV": 1.07, "hole_barrier_eV": 0.74, "hse06_band_gap_eV": 1.81, "interface_energy_J_per_m2": -0.05, "interface_energy_with_no_reservoir_J_per_m2": 0.23, "values_are": "means over the cells", "cells_without_a_result": 0, "barrier_standard_error_eV": 0.07, "barrier_standard_error_is": "from these cells' scatter", "chemical_potentials_against_the_elements_eV": {"Ga": -0.44, "As": -0.44, "P": -0.59, "Nb": 0.0}, "cells": [{"contact_face": "(110)", "contact_strains_percent": [3.1, -2.8], "area_angstrom2": 46.3, "formula": "As15Ga27Nb36P16", "electron_barrier_eV": 0.89, "hole_barrier_eV": 0.92, "interface_energy_J_per_m2": -0.03, "rough_electron_barriers_at_the_semiconductors_upper_and_lower_faces_from_the_field_in_its_middle_eV": [0.97, 0.81], "k_mesh": [6, 4, 1], "largest_force_eV_per_angstrom": 0.148, "relaxation_settled": true, "thickest_mixed_layer_angstrom": 2.5, "contact_atoms": 36, "contact_atoms_over_3.6_angstrom_from_the_semiconductors": 14, "structure_from_the_learned_potential": {"lattice_angstrom": [[3.93, 3.931, 0.0], [-7.861, 3.931, 0.0], [2.331, -1.009, 40.108]], "species": ["Nb", "Nb", "Nb", "Nb", "Nb", "Nb", "P", "P", "Nb", "Nb", "Nb", "Nb", "P", "Nb", "Nb", "Ga", "Ga", "Ga", "As", "As", "As", "Ga", "Ga", "Ga", "P", "P", "P", "Ga", "Ga", "Ga", "As", "As", "As", "Ga", "Ga", "Ga", "P", "P", "P", "Ga", "Ga", "Ga", "As", "As", "As", "Ga", "Ga", "Ga", "P", "P", "P", "Ga", "Ga", "Ga", "As", "As", "As", "Ga", "Ga", "Ga", "P", "P", "P", "Ga", "Ga", "Ga", "As", "As", "Nb", "P", "Nb", "Nb", "Nb", "Nb", "Nb", "As", "Nb", "Nb", "Nb", "Nb", "Nb", "Nb", "Nb", "Nb", "Nb", "Nb", "Nb", "Nb", "Nb", "Nb", "Nb", "Nb", "Nb", "Nb"], "cartesian_positions_angstrom": [[-4.663, 6.252, -16.292], [-1.89, 5.076, -16.223], [-1.264, 1.827, -16.134], [-3.809, 3.137, -16.118], [0.704, 3.749, -16.109], [-6.579, 4.293, -16.053], [2.944, 3.855, -14.349], [-1.648, 6.581, -14.188], [-4.216, 4.98, -13.837], [0.859, 2.224, -13.776], [0.722, 5.514, -13.725], [-1.543, 3.914, -13.667], [-1.24, 2.061, -12.208], [3.218, 3.688, -11.813], [-1.841, 6.195, -11.746], [-5.994, 4.905, -11.638], [-3.46, 3.898, -11.446], [0.444, 3.843, -11.307], [-3.902, 5.968, -9.84], [0.011, 5.877, -9.805], [-0.03, 1.787, -9.784], [-5.913, 5.851, -8.31], [-1.954, 5.956, -8.301], [-1.946, 1.963, -8.285], [-5.88, 3.938, -6.933], [1.954, 3.91, -6.976], [-1.974, 3.953, -6.988], [-3.93, 3.931, -5.61], [0.0, 0.0, -5.61], [0.0, 3.931, -5.61], [-3.93, 5.896, -4.171], [0.0, 1.965, -4.171], [0.0, 5.896, -4.171], [-5.896, 5.896, -2.731], [-1.965, 1.965, -2.731], [-1.965, 5.896, -2.731], [-5.896, 3.931, -1.39], [1.965, 3.931, -1.39], [-1.965, 3.931, -1.39], [-3.93, 3.931, -0.048], [0.0, 0.0, -0.048], [0.0, 3.931, -0.048], [-3.93, 5.896, 1.39], [0.0, 1.965, 1.39], [0.0, 5.896, 1.39], [-5.896, 5.896, 2.83], [-1.965, 1.965, 2.83], [-1.965, 5.896, 2.83], [-5.896, 3.931, 4.172], [1.965, 3.931, 4.172], [-1.965, 3.931, 4.172], [-3.93, 3.931, 5.513], [0.0, 0.0, 5.513], [0.0, 3.931, 5.513], [-3.971, 5.898, 6.963], [0.062, 1.966, 6.961], [-0.008, 5.892, 6.946], [-1.931, 1.913, 8.313], [-2.0, 5.954, 8.356], [-5.877, 5.891, 8.508], [-1.942, 3.898, 9.582], [-6.052, 3.909, 9.803], [1.977, 4.006, 9.823], [-3.929, 3.778, 10.691], [-0.067, 3.876, 10.938], [2.797, 4.25, 12.096], [-3.791, 5.506, 12.403], [-0.247, 5.907, 12.429], [-6.284, 3.902, 12.466], [0.398, 2.28, 12.582], [0.357, 4.186, 14.338], [-5.126, 6.615, 14.358], [-1.579, 2.145, 14.379], [-2.166, 5.579, 14.478], [-4.094, 3.625, 14.496], [-6.827, 4.428, 14.956], [2.66, 4.371, 16.726], [-1.885, 3.73, 16.748], [0.682, 2.446, 16.768], [0.098, 5.68, 16.819], [-4.558, 5.031, 16.853], [-2.54, 6.896, 17.011], [-1.555, 2.033, 19.15], [-6.825, 4.66, 19.213], [-4.196, 3.322, 19.225], [0.408, 4.019, 19.195], [-4.865, 6.624, 19.17], [-2.219, 5.255, 19.247], [2.717, 4.327, 21.598], [-2.567, 6.941, 21.581], [0.054, 5.64, 21.595], [0.745, 2.364, 21.528], [-4.545, 4.972, 21.597], [-1.895, 3.624, 21.538]]}, "structure_relaxed_in_r2scan": {"lattice_angstrom": [[3.93, 3.931, 0.0], [-7.861, 3.931, 0.0], [2.291, -0.982, 39.992]], "species": ["Nb", "Nb", "Nb", "Nb", "Nb", "Nb", "P", "P", "Nb", "Nb", "Nb", "Nb", "P", "Nb", "Nb", "Ga", "Ga", "Ga", "As", "As", "As", "Ga", "Ga", "Ga", "P", "P", "P", "Ga", "Ga", "Ga", "As", "As", "As", "Ga", "Ga", "Ga", "P", "P", "P", "Ga", "Ga", "Ga", "As", "As", "As", "Ga", "Ga", "Ga", "P", "P", "P", "Ga", "Ga", "Ga", "As", "As", "As", "Ga", "Ga", "Ga", "P", "P", "P", "Ga", "Ga", "Ga", "As", "As", "Nb", "P", "Nb", "Nb", "Nb", "Nb", "Nb", "As", "Nb", "Nb", "Nb", "Nb", "Nb", "Nb", "Nb", "Nb", "Nb", "Nb", "Nb", "Nb", "Nb", "Nb", "Nb", "Nb", "Nb", "Nb"], "cartesian_positions_angstrom": [[-4.626, 6.29, -16.273], [-1.849, 5.067, -16.214], [-1.242, 1.834, -16.134], [-3.792, 3.149, -16.126], [0.729, 3.744, -16.094], [-6.537, 4.322, -16.034], [2.99, 3.878, -14.308], [-1.622, 6.606, -14.208], [-4.171, 4.999, -13.81], [0.924, 2.292, -13.778], [0.712, 5.532, -13.732], [-1.562, 3.948, -13.671], [-1.19, 2.049, -12.262], [3.284, 3.679, -11.791], [-1.844, 6.247, -11.802], [-5.938, 4.978, -11.664], [-3.412, 3.859, -11.435], [0.354, 3.878, -11.349], [-3.913, 5.962, -9.83], [-0.007, 5.863, -9.797], [-0.033, 1.797, -9.801], [-5.924, 5.86, -8.298], [-1.963, 5.933, -8.285], [-1.941, 1.958, -8.295], [-5.884, 3.929, -6.925], [1.958, 3.918, -6.964], [-1.978, 3.937, -6.972], [-3.93, 3.931, -5.61], [0.0, 0.0, -5.61], [0.0, 3.931, -5.61], [-3.93, 5.896, -4.171], [0.0, 1.965, -4.171], [0.0, 5.896, -4.171], [-5.896, 5.896, -2.731], [-1.965, 1.965, -2.731], [-1.965, 5.896, -2.731], [-5.896, 3.931, -1.39], [1.965, 3.931, -1.39], [-1.965, 3.931, -1.39], [-3.93, 3.931, -0.048], [0.0, 0.0, -0.048], [0.0, 3.931, -0.048], [-3.93, 5.896, 1.39], [0.0, 1.965, 1.39], [0.0, 5.896, 1.39], [-5.896, 5.896, 2.83], [-1.965, 1.965, 2.83], [-1.965, 5.896, 2.83], [-5.896, 3.931, 4.172], [1.965, 3.931, 4.172], [-1.965, 3.931, 4.172], [-3.93, 3.931, 5.513], [0.0, 0.0, 5.513], [0.0, 3.931, 5.513], [-3.971, 5.899, 6.96], [0.067, 1.97, 6.958], [0.001, 5.896, 6.94], [-1.926, 1.916, 8.324], [-1.99, 5.964, 8.353], [-5.876, 5.91, 8.525], [-1.945, 3.911, 9.574], [-6.061, 3.909, 9.79], [1.971, 4.027, 9.836], [-3.941, 3.81, 10.681], [-0.076, 3.879, 10.944], [2.786, 4.32, 12.118], [-3.793, 5.507, 12.413], [-0.149, 5.924, 12.431], [-6.281, 3.887, 12.464], [0.424, 2.287, 12.574], [0.337, 4.137, 14.358], [-5.128, 6.581, 14.348], [-1.642, 2.152, 14.283], [-2.164, 5.529, 14.475], [-4.116, 3.592, 14.519], [-6.844, 4.431, 14.933], [2.648, 4.348, 16.682], [-1.911, 3.69, 16.728], [0.678, 2.431, 16.743], [0.077, 5.638, 16.826], [-4.565, 5.001, 16.836], [-2.57, 6.877, 16.982], [-1.575, 1.996, 19.087], [-6.845, 4.621, 19.153], [-4.201, 3.312, 19.168], [0.366, 3.995, 19.14], [-4.901, 6.605, 19.109], [-2.217, 5.249, 19.188], [2.711, 4.318, 21.514], [-2.582, 6.926, 21.484], [0.036, 5.64, 21.496], [0.714, 2.372, 21.444], [-4.577, 4.965, 21.513], [-1.9, 3.62, 21.454]]}}, {"contact_face": "(100)", "contact_strains_percent": [6.5, 6.5], "area_angstrom2": 61.8, "formula": "As20Ga36Nb46P21", "electron_barrier_eV": 1.01, "hole_barrier_eV": 0.8, "interface_energy_J_per_m2": -0.33, "rough_electron_barriers_at_the_semiconductors_upper_and_lower_faces_from_the_field_in_its_middle_eV": [1.16, 0.86], "k_mesh": [4, 4, 1], "largest_force_eV_per_angstrom": 0.062, "relaxation_settled": true, "thickest_mixed_layer_angstrom": 2.2, "contact_atoms": 46, "contact_atoms_over_3.6_angstrom_from_the_semiconductors": 25, "structure_from_the_learned_potential": {"lattice_angstrom": [[7.861, 0.0, 0.0], [0.0, 7.861, 0.0], [0.859, -2.675, 40.497]], "species": ["Nb", "Nb", "Nb", "Nb", "Nb", "Nb", "Nb", "Nb", "Nb", "Nb", "Nb", "Nb", "Nb", "Nb", "Nb", "P", "P", "P", "P", "Ga", "Ga", "Ga", "Ga", "Nb", "As", "As", "As", "As", "Ga", "Ga", "Ga", "Ga", "P", "P", "P", "P", "Ga", "Ga", "Ga", "Ga", "As", "As", "As", "As", "Ga", "Ga", "Ga", "Ga", "P", "P", "P", "P", "Ga", "Ga", "Ga", "Ga", "As", "As", "As", "As", "Ga", "Ga", "Ga", "Ga", "P", "P", "P", "P", "Ga", "Ga", "Ga", "Ga", "As", "As", "As", "As", "Ga", "Ga", "Ga", "Ga", "P", "P", "P", "P", "Ga", "Ga", "Ga", "Ga", "As", "As", "As", "As", "P", "Nb", "Nb", "Nb", "Nb", "Nb", "Nb", "Nb", "Nb", "Nb", "Nb", "Nb", "Nb", "Nb", "Nb", "Nb", "Nb", "Nb", "Nb", "Nb", "Nb", "Nb", "Nb", "Nb", "Nb", "Nb", "Nb", "Nb", "Nb", "Nb", "Nb"], "cartesian_positions_angstrom": [[0.024, 2.9, -17.008], [3.214, 4.502, -16.995], [1.624, 7.62, -16.996], [6.31, 6.061, -16.983], [4.776, 1.318, -16.977], [2.425, 2.118, -15.567], [0.837, 5.269, -15.549], [5.572, 3.686, -15.466], [7.13, 0.533, -15.467], [4.002, 6.848, -15.399], [0.107, 2.922, -13.823], [3.217, 4.431, -13.784], [6.388, 6.048, -13.776], [4.788, 1.388, -13.752], [1.608, 7.663, -13.708], [0.933, 5.268, -13.031], [2.421, 2.134, -13.031], [5.62, 3.725, -12.864], [7.036, 0.529, -12.888], [4.021, 6.872, -12.603], [7.566, 3.961, -11.271], [3.795, 3.9, -11.168], [0.857, 7.854, -11.136], [5.717, 7.85, -10.815], [3.987, 1.802, -9.882], [4.016, 5.989, -9.811], [7.662, 5.948, -9.806], [7.795, 1.934, -9.797], [1.962, 5.956, -8.398], [2.007, 1.921, -8.361], [5.827, 1.966, -8.273], [5.815, 5.885, -8.181], [5.893, 0.014, -6.914], [5.9, 3.904, -6.928], [1.956, 7.858, -6.976], [1.974, 3.941, -7.047], [0.0, 0.0, -5.61], [7.861, 3.931, -5.61], [3.93, 7.862, -5.61], [3.93, 3.931, -5.61], [0.0, 1.965, -4.171], [0.0, 5.896, -4.171], [3.93, 1.965, -4.171], [3.93, 5.896, -4.171], [5.896, 1.965, -2.731], [5.896, 5.896, -2.731], [1.965, 1.965, -2.731], [1.965, 5.896, -2.731], [5.896, 0.0, -1.39], [5.896, 3.931, -1.39], [1.965, 7.862, -1.39], [1.965, 3.931, -1.39], [0.0, 0.0, -0.048], [7.861, 3.931, -0.048], [3.93, 7.862, -0.048], [3.93, 3.931, -0.048], [0.0, 1.965, 1.39], [0.0, 5.896, 1.39], [3.93, 1.965, 1.39], [3.93, 5.896, 1.39], [5.896, 1.965, 2.83], [5.896, 5.896, 2.83], [1.965, 1.965, 2.83], [1.965, 5.896, 2.83], [5.896, 0.0, 4.172], [5.896, 3.931, 4.172], [1.965, 7.862, 4.172], [1.965, 3.931, 4.172], [0.0, 0.0, 5.513], [7.861, 3.931, 5.513], [3.93, 7.862, 5.513], [3.93, 3.931, 5.513], [-0.008, 1.963, 6.9], [0.0, 5.896, 6.979], [3.93, 1.963, 6.966], [3.935, 5.897, 6.975], [1.909, 2.009, 8.348], [5.943, 1.902, 8.364], [1.975, 5.92, 8.42], [5.891, 5.893, 8.437], [5.917, 3.853, 9.697], [1.919, 0.072, 9.694], [1.926, 3.942, 9.786], [5.931, 7.855, 9.836], [3.94, 3.24, 10.867], [3.889, 0.658, 10.895], [7.804, 3.842, 11.17], [0.053, 0.089, 11.25], [7.736, 5.77, 12.861], [3.042, 7.286, 12.98], [1.45, 2.588, 13.004], [4.617, 4.284, 13.026], [6.194, 1.076, 13.228], [3.866, 1.828, 13.918], [0.644, 0.268, 13.948], [6.959, 3.379, 13.99], [5.432, 6.603, 14.031], [2.227, 4.993, 14.041], [7.754, 5.758, 15.635], [3.06, 7.362, 15.68], [4.592, 4.188, 15.702], [1.482, 2.62, 15.695], [6.177, 1.063, 15.768], [0.713, 0.255, 17.195], [6.992, 3.425, 17.204], [3.83, 1.838, 17.207], [2.268, 4.986, 17.209], [5.421, 6.538, 17.218], [3.1, 7.333, 18.802], [7.82, 5.761, 18.794], [4.681, 4.182, 18.808], [1.533, 2.612, 18.8], [6.253, 1.043, 18.813], [3.954, 1.82, 20.359], [0.805, 0.246, 20.348], [5.524, 6.53, 20.358], [2.379, 4.962, 20.349], [7.096, 3.396, 20.358], [4.798, 4.169, 21.928], [1.654, 2.605, 21.898], [6.366, 1.023, 21.908], [3.221, 7.309, 21.897], [7.937, 5.742, 21.908]]}, "structure_relaxed_in_r2scan": {"lattice_angstrom": [[7.861, 0.0, 0.0], [0.0, 7.861, 0.0], [0.716, -2.628, 40.432]], "species": ["Nb", "Nb", "Nb", "Nb", "Nb", "Nb", "Nb", "Nb", "Nb", "Nb", "Nb", "Nb", "Nb", "Nb", "Nb", "P", "P", "P", "P", "Ga", "Ga", "Ga", "Ga", "Nb", "As", "As", "As", "As", "Ga", "Ga", "Ga", "Ga", "P", "P", "P", "P", "Ga", "Ga", "Ga", "Ga", "As", "As", "As", "As", "Ga", "Ga", "Ga", "Ga", "P", "P", "P", "P", "Ga", "Ga", "Ga", "Ga", "As", "As", "As", "As", "Ga", "Ga", "Ga", "Ga", "P", "P", "P", "P", "Ga", "Ga", "Ga", "Ga", "As", "As", "As", "As", "Ga", "Ga", "Ga", "Ga", "P", "P", "P", "P", "Ga", "Ga", "Ga", "Ga", "As", "As", "As", "As", "P", "Nb", "Nb", "Nb", "Nb", "Nb", "Nb", "Nb", "Nb", "Nb", "Nb", "Nb", "Nb", "Nb", "Nb", "Nb", "Nb", "Nb", "Nb", "Nb", "Nb", "Nb", "Nb", "Nb", "Nb", "Nb", "Nb", "Nb", "Nb", "Nb", "Nb"], "cartesian_positions_angstrom": [[0.003, 2.883, -17.04], [3.227, 4.482, -17.013], [1.63, 7.604, -17.036], [6.302, 6.052, -16.992], [4.776, 1.294, -16.985], [2.4, 2.088, -15.635], [0.825, 5.261, -15.629], [5.541, 3.68, -15.484], [7.101, 0.512, -15.484], [3.966, 6.831, -15.436], [0.04, 2.881, -13.859], [3.173, 4.393, -13.82], [6.355, 6.034, -13.814], [4.75, 1.365, -13.755], [1.54, 7.628, -13.769], [0.885, 5.249, -13.103], [2.374, 2.086, -13.079], [5.581, 3.725, -12.861], [6.999, 0.497, -12.914], [3.961, 6.822, -12.65], [7.597, 3.889, -11.273], [3.764, 3.948, -11.168], [0.914, 7.857, -11.171], [5.624, 7.834, -10.886], [3.979, 1.83, -9.885], [3.989, 6.011, -9.785], [7.67, 5.938, -9.845], [7.815, 1.888, -9.757], [1.929, 5.943, -8.39], [2.008, 1.937, -8.346], [5.824, 1.967, -8.28], [5.826, 5.895, -8.201], [5.895, 0.015, -6.91], [5.899, 3.911, -6.932], [1.958, 7.858, -6.973], [1.976, 3.947, -7.025], [0.0, 0.0, -5.61], [7.861, 3.931, -5.61], [3.93, 7.862, -5.61], [3.93, 3.931, -5.61], [0.0, 1.965, -4.171], [0.0, 5.896, -4.171], [3.93, 1.965, -4.171], [3.93, 5.896, -4.171], [5.896, 1.965, -2.731], [5.896, 5.896, -2.731], [1.965, 1.965, -2.731], [1.965, 5.896, -2.731], [5.896, 0.0, -1.39], [5.896, 3.931, -1.39], [1.965, 7.862, -1.39], [1.965, 3.931, -1.39], [0.0, 0.0, -0.048], [7.861, 3.931, -0.048], [3.93, 7.862, -0.048], [3.93, 3.931, -0.048], [0.0, 1.965, 1.39], [0.0, 5.896, 1.39], [3.93, 1.965, 1.39], [3.93, 5.896, 1.39], [5.896, 1.965, 2.83], [5.896, 5.896, 2.83], [1.965, 1.965, 2.83], [1.965, 5.896, 2.83], [5.896, 0.0, 4.172], [5.896, 3.931, 4.172], [1.965, 7.862, 4.172], [1.965, 3.931, 4.172], [0.0, 0.0, 5.513], [7.861, 3.931, 5.513], [3.93, 7.862, 5.513], [3.93, 3.931, 5.513], [-0.006, 1.963, 6.901], [-0.001, 5.896, 6.979], [3.924, 1.962, 6.97], [3.927, 5.898, 6.968], [1.904, 2.011, 8.368], [5.943, 1.899, 8.367], [1.973, 5.875, 8.437], [5.883, 5.921, 8.432], [5.866, 3.876, 9.656], [1.965, 0.047, 9.68], [1.866, 3.92, 9.833], [5.973, 7.862, 9.855], [3.918, 3.237, 10.886], [3.92, 0.657, 10.92], [7.674, 3.787, 11.213], [0.142, 0.094, 11.258], [7.821, 5.802, 12.865], [3.099, 7.333, 13.0], [1.54, 2.624, 13.036], [4.688, 4.274, 13.019], [6.262, 1.086, 13.217], [3.926, 1.852, 13.978], [0.727, 0.309, 13.973], [7.029, 3.395, 13.971], [5.498, 6.623, 14.013], [2.294, 5.0, 14.03], [7.827, 5.778, 15.648], [3.14, 7.367, 15.708], [4.679, 4.205, 15.717], [1.565, 2.647, 15.746], [6.241, 1.062, 15.781], [0.779, 0.255, 17.21], [7.054, 3.447, 17.218], [3.903, 1.851, 17.231], [2.347, 5.0, 17.221], [5.49, 6.54, 17.229], [3.125, 7.342, 18.793], [7.842, 5.768, 18.765], [4.721, 4.195, 18.793], [1.56, 2.622, 18.782], [6.282, 1.058, 18.807], [3.922, 1.838, 20.328], [0.762, 0.254, 20.319], [5.493, 6.542, 20.318], [2.343, 4.979, 20.301], [7.051, 3.411, 20.338], [4.698, 4.19, 21.885], [1.548, 2.635, 21.824], [6.257, 1.041, 21.864], [3.125, 7.321, 21.825], [7.831, 5.768, 21.854]]}}, {"contact_face": "(211)", "contact_strains_percent": [2.0, -2.8], "area_angstrom2": 92.7, "formula": "As30Ga54Nb69P30", "electron_barrier_eV": 1.18, "hole_barrier_eV": 0.62, "interface_energy_J_per_m2": 0.09, "rough_electron_barriers_at_the_semiconductors_upper_and_lower_faces_from_the_field_in_its_middle_eV": [1.05, 1.32], "k_mesh": [6, 2, 1], "largest_force_eV_per_angstrom": 0.076, "relaxation_settled": true, "thickest_mixed_layer_angstrom": 2.4, "contact_atoms": 69, "contact_atoms_over_3.6_angstrom_from_the_semiconductors": 34, "structure_from_the_learned_potential": {"lattice_angstrom": [[3.93, 3.931, 0.0], [-11.791, 11.792, 0.0], [-1.158, -0.966, 39.562]], "species": ["Nb", "Nb", "Nb", "Nb", "Nb", "Nb", "Nb", "Nb", "Nb", "Nb", "Nb", "Nb", "Nb", "Nb", "P", "P", "Nb", "Nb", "Nb", "Nb", "Nb", "P", "P", "P", "P", "Nb", "Ga", "Ga", "Nb", "Nb", "Ga", "Ga", "Ga", "Ga", "As", "As", "As", "As", "As", "As", "Ga", "Ga", "Ga", "Ga", "Ga", "Ga", "P", "P", "P", "P", "P", "P", "Ga", "Ga", "Ga", "Ga", "Ga", "Ga", "As", "As", "As", "As", "As", "As", "Ga", "Ga", "Ga", "Ga", "Ga", "Ga", "P", "P", "P", "P", "P", "P", "Ga", "Ga", "Ga", "Ga", "Ga", "Ga", "As", "As", "As", "As", "As", "As", "Ga", "Ga", "Ga", "Ga", "Ga", "Ga", "P", "P", "P", "P", "P", "P", "Ga", "Ga", "Ga", "Ga", "Ga", "Ga", "As", "As", "As", "As", "As", "As", "Ga", "Ga", "Ga", "Ga", "Ga", "Ga", "P", "P", "P", "P", "P", "P", "Ga", "Ga", "Ga", "Ga", "Ga", "Ga", "Nb", "As", "As", "As", "Nb", "Nb", "Nb", "Nb", "As", "As", "As", "Nb", "Nb", "Nb", "Nb", "Nb", "Nb", "Nb", "Nb", "Nb", "Nb", "Nb", "Nb", "Nb", "Nb", "Nb", "Nb", "Nb", "Nb", "Nb", "Nb", "Nb", "Nb", "Nb", "Nb", "Nb", "Nb", "Nb", "Nb", "Nb", "Nb", "Nb", "Nb", "Nb", "Nb", "Nb", "Nb", "Nb", "Nb", "Nb", "Nb", "Nb", "Nb"], "cartesian_positions_angstrom": [[-2.294, 2.496, -16.497], [0.502, 1.957, -16.499], [-3.957, 7.495, -16.445], [-6.811, 8.056, -16.47], [-8.447, 13.128, -16.445], [-5.698, 12.533, -16.463], [-1.108, 6.927, -16.335], [-5.448, 5.451, -15.188], [-7.207, 10.48, -15.197], [-4.371, 9.906, -15.135], [-10.031, 11.032, -15.052], [-2.473, 4.887, -14.946], [3.046, 3.817, -14.93], [0.326, 4.308, -14.891], [-10.095, 13.443, -14.381], [-1.393, 2.424, -14.209], [-4.73, 12.389, -13.732], [-3.096, 7.353, -13.662], [-0.065, 6.862, -13.585], [-5.884, 7.864, -13.579], [-7.752, 12.78, -13.537], [-6.026, 10.384, -13.041], [-1.178, 9.074, -12.779], [-9.658, 10.406, -12.633], [-1.95, 5.614, -12.52], [-3.591, 9.768, -12.39], [1.701, 5.115, -12.207], [2.059, 2.618, -12.151], [-11.339, 12.047, -12.02], [-0.74, 3.646, -11.966], [-4.51, 7.494, -11.16], [-7.342, 8.166, -11.148], [-7.985, 11.923, -11.025], [-3.364, 3.764, -10.908], [-0.055, 1.932, -9.925], [-7.821, 14.115, -9.879], [-0.085, 5.558, -9.833], [-3.922, 9.826, -9.772], [-7.823, 9.941, -9.627], [-3.938, 5.767, -9.576], [1.936, 2.081, -8.434], [1.935, 5.759, -8.391], [-5.953, 13.831, -8.296], [-1.921, 5.852, -8.247], [-1.997, 9.754, -8.243], [-5.849, 9.879, -8.25], [-5.89, 11.851, -6.948], [-9.812, 11.885, -7.005], [-1.969, 7.813, -6.914], [-5.894, 7.858, -6.963], [1.963, 3.911, -6.933], [-1.98, 3.837, -6.99], [-7.861, 7.862, -5.61], [-7.861, 11.792, -5.61], [-3.93, 3.931, -5.61], [-3.93, 7.862, -5.61], [0.0, 0.0, -5.61], [0.0, 3.931, -5.61], [-7.861, 9.827, -4.171], [-7.861, 13.758, -4.171], [-3.93, 5.896, -4.171], [-3.93, 9.827, -4.171], [0.0, 1.965, -4.171], [0.0, 5.896, -4.171], [-5.896, 13.758, -2.731], [-9.826, 13.758, -2.731], [-1.965, 9.827, -2.731], [-5.896, 9.827, -2.731], [1.965, 5.896, -2.731], [-1.965, 5.896, -2.731], [-5.896, 11.792, -1.39], [-9.826, 11.792, -1.39], [-1.965, 7.862, -1.39], [-5.896, 7.862, -1.39], [1.965, 3.931, -1.39], [-1.965, 3.931, -1.39], [-7.861, 7.862, -0.048], [-7.861, 11.792, -0.048], [-3.93, 3.931, -0.048], [-3.93, 7.862, -0.048], [0.0, 0.0, -0.048], [0.0, 3.931, -0.048], [-7.861, 9.827, 1.39], [-7.861, 13.758, 1.39], [-3.93, 5.896, 1.39], [-3.93, 9.827, 1.39], [0.0, 1.965, 1.39], [0.0, 5.896, 1.39], [-5.896, 13.758, 2.83], [-9.826, 13.758, 2.83], [-1.965, 9.827, 2.83], [-5.896, 9.827, 2.83], [1.965, 5.896, 2.83], [-1.965, 5.896, 2.83], [-5.896, 11.792, 4.172], [-9.826, 11.792, 4.172], [-1.965, 7.862, 4.172], [-5.896, 7.862, 4.172], [1.965, 3.931, 4.172], [-1.965, 3.931, 4.172], [-7.861, 7.862, 5.513], [-7.861, 11.792, 5.513], [-3.93, 3.931, 5.513], [-3.93, 7.862, 5.513], [0.0, 0.0, 5.513], [0.0, 3.931, 5.513], [-7.846, 9.82, 6.954], [-7.8, 13.751, 7.024], [-3.947, 5.904, 6.899], [-4.019, 9.837, 6.975], [0.027, 1.969, 6.971], [0.002, 5.883, 6.905], [-1.976, 5.902, 8.287], [-1.983, 1.969, 8.325], [-5.918, 5.988, 8.286], [-9.8, 13.688, 8.432], [-5.779, 13.648, 8.498], [-5.985, 9.858, 8.52], [-1.97, 7.901, 9.51], [-2.048, 3.935, 9.652], [-9.7, 11.725, 9.785], [1.901, 4.024, 9.784], [-6.014, 7.821, 9.785], [-5.836, 11.74, 10.019], [-3.935, 8.309, 10.738], [-7.827, 15.047, 10.824], [-4.049, 4.078, 10.959], [-0.19, 3.614, 11.061], [-7.821, 12.314, 11.351], [-3.843, 11.103, 11.462], [2.168, 5.267, 12.281], [-0.464, 5.73, 12.518], [-3.814, 6.463, 12.535], [0.826, 0.858, 12.703], [-8.274, 14.198, 13.394], [-3.482, 8.924, 13.344], [0.686, 3.249, 13.601], [-0.667, 8.169, 13.577], [-6.047, 9.254, 13.599], [-2.008, 3.484, 14.068], [-9.628, 9.679, 13.928], [-4.079, 11.353, 14.549], [-7.075, 11.502, 14.65], [-2.348, 6.154, 14.762], [-5.188, 6.832, 14.765], [-9.781, 12.16, 14.889], [-0.787, 1.051, 14.935], [0.39, 5.534, 15.071], [-2.726, 8.628, 16.098], [-7.342, 14.038, 16.188], [1.719, 2.889, 16.286], [-3.847, 4.119, 16.252], [-5.509, 9.175, 16.18], [-8.44, 9.573, 16.283], [-1.039, 3.482, 16.486], [-4.228, 6.544, 17.53], [-1.448, 5.976, 17.642], [-3.108, 10.98, 17.474], [-8.756, 12.01, 17.583], [-5.958, 11.469, 17.501], [0.252, 0.796, 17.635], [1.384, 5.343, 17.75], [-1.808, 8.373, 18.931], [-2.945, 3.886, 19.02], [-4.586, 8.886, 18.942], [-6.308, 13.873, 18.948], [-7.394, 9.396, 18.967], [2.698, 2.652, 19.004], [-0.096, 3.261, 19.113], [-3.283, 6.246, 20.355], [-0.504, 5.715, 20.39], [-6.081, 6.78, 20.329], [-7.786, 11.812, 20.34], [-4.97, 11.254, 20.312], [-10.585, 12.381, 20.384], [2.319, 5.12, 20.376], [-0.817, 8.09, 21.759], [-1.948, 3.624, 21.804], [-3.646, 8.619, 21.693], [-9.31, 9.733, 21.688], [-6.474, 9.171, 21.709], [-8.164, 14.238, 21.738], [0.853, 3.025, 21.795]]}, "structure_relaxed_in_r2scan": {"lattice_angstrom": [[3.93, 3.931, 0.0], [-11.791, 11.792, 0.0], [-1.262, -1.14, 39.446]], "species": ["Nb", "Nb", "Nb", "Nb", "Nb", "Nb", "Nb", "Nb", "Nb", "Nb", "Nb", "Nb", "Nb", "Nb", "P", "P", "Nb", "Nb", "Nb", "Nb", "Nb", "P", "P", "P", "P", "Nb", "Ga", "Ga", "Nb", "Nb", "Ga", "Ga", "Ga", "Ga", "As", "As", "As", "As", "As", "As", "Ga", "Ga", "Ga", "Ga", "Ga", "Ga", "P", "P", "P", "P", "P", "P", "Ga", "Ga", "Ga", "Ga", "Ga", "Ga", "As", "As", "As", "As", "As", "As", "Ga", "Ga", "Ga", "Ga", "Ga", "Ga", "P", "P", "P", "P", "P", "P", "Ga", "Ga", "Ga", "Ga", "Ga", "Ga", "As", "As", "As", "As", "As", "As", "Ga", "Ga", "Ga", "Ga", "Ga", "Ga", "P", "P", "P", "P", "P", "P", "Ga", "Ga", "Ga", "Ga", "Ga", "Ga", "As", "As", "As", "As", "As", "As", "Ga", "Ga", "Ga", "Ga", "Ga", "Ga", "P", "P", "P", "P", "P", "P", "Ga", "Ga", "Ga", "Ga", "Ga", "Ga", "Nb", "As", "As", "As", "Nb", "Nb", "Nb", "Nb", "As", "As", "As", "Nb", "Nb", "Nb", "Nb", "Nb", "Nb", "Nb", "Nb", "Nb", "Nb", "Nb", "Nb", "Nb", "Nb", "Nb", "Nb", "Nb", "Nb", "Nb", "Nb", "Nb", "Nb", "Nb", "Nb", "Nb", "Nb", "Nb", "Nb", "Nb", "Nb", "Nb", "Nb", "Nb", "Nb", "Nb", "Nb", "Nb", "Nb", "Nb", "Nb", "Nb", "Nb"], "cartesian_positions_angstrom": [[-2.276, 2.563, -16.524], [0.552, 2.03, -16.501], [-3.984, 7.508, -16.424], [-6.854, 8.085, -16.436], [-8.411, 13.192, -16.404], [-5.699, 12.574, -16.429], [-1.126, 6.972, -16.351], [-5.488, 5.451, -15.178], [-7.238, 10.486, -15.166], [-4.403, 9.918, -15.11], [-10.036, 11.09, -15.019], [-2.506, 4.894, -14.925], [3.076, 3.873, -14.909], [0.347, 4.347, -14.926], [-10.066, 13.514, -14.376], [-1.366, 2.486, -14.253], [-4.771, 12.358, -13.689], [-3.102, 7.333, -13.676], [-0.078, 6.812, -13.598], [-5.898, 7.846, -13.575], [-7.746, 12.817, -13.512], [-6.031, 10.339, -13.017], [-1.203, 9.039, -12.765], [-9.65, 10.43, -12.656], [-1.966, 5.633, -12.47], [-3.628, 9.762, -12.362], [1.713, 5.073, -12.358], [2.035, 2.62, -12.168], [-11.374, 11.978, -11.955], [-0.791, 3.63, -11.996], [-4.393, 7.435, -11.195], [-7.354, 8.163, -11.152], [-8.075, 11.882, -10.997], [-3.449, 3.808, -10.932], [-0.066, 1.93, -9.947], [-7.814, 14.067, -9.885], [-0.062, 5.582, -9.842], [-3.896, 9.818, -9.748], [-7.822, 9.913, -9.605], [-3.946, 5.773, -9.537], [1.924, 2.051, -8.434], [1.937, 5.788, -8.377], [-5.964, 13.801, -8.274], [-1.888, 5.857, -8.245], [-1.996, 9.763, -8.209], [-5.841, 9.869, -8.241], [-5.89, 11.831, -6.933], [-9.818, 11.867, -6.997], [-1.968, 7.814, -6.903], [-5.894, 7.861, -6.945], [1.963, 3.909, -6.942], [-1.973, 3.851, -6.974], [-7.861, 7.862, -5.61], [-7.861, 11.792, -5.61], [-3.93, 3.931, -5.61], [-3.93, 7.862, -5.61], [0.0, 0.0, -5.61], [0.0, 3.931, -5.61], [-7.861, 9.827, -4.171], [-7.861, 13.758, -4.171], [-3.93, 5.896, -4.171], [-3.93, 9.827, -4.171], [0.0, 1.965, -4.171], [0.0, 5.896, -4.171], [-5.896, 13.758, -2.731], [-9.826, 13.758, -2.731], [-1.965, 9.827, -2.731], [-5.896, 9.827, -2.731], [1.965, 5.896, -2.731], [-1.965, 5.896, -2.731], [-5.896, 11.792, -1.39], [-9.826, 11.792, -1.39], [-1.965, 7.862, -1.39], [-5.896, 7.862, -1.39], [1.965, 3.931, -1.39], [-1.965, 3.931, -1.39], [-7.861, 7.862, -0.048], [-7.861, 11.792, -0.048], [-3.93, 3.931, -0.048], [-3.93, 7.862, -0.048], [0.0, 0.0, -0.048], [0.0, 3.931, -0.048], [-7.861, 9.827, 1.39], [-7.861, 13.758, 1.39], [-3.93, 5.896, 1.39], [-3.93, 9.827, 1.39], [0.0, 1.965, 1.39], [0.0, 5.896, 1.39], [-5.896, 13.758, 2.83], [-9.826, 13.758, 2.83], [-1.965, 9.827, 2.83], [-5.896, 9.827, 2.83], [1.965, 5.896, 2.83], [-1.965, 5.896, 2.83], [-5.896, 11.792, 4.172], [-9.826, 11.792, 4.172], [-1.965, 7.862, 4.172], [-5.896, 7.862, 4.172], [1.965, 3.931, 4.172], [-1.965, 3.931, 4.172], [-7.861, 7.862, 5.513], [-7.861, 11.792, 5.513], [-3.93, 3.931, 5.513], [-3.93, 7.862, 5.513], [0.0, 0.0, 5.513], [0.0, 3.931, 5.513], [-7.841, 9.824, 6.952], [-7.793, 13.759, 7.029], [-3.941, 5.904, 6.906], [-4.024, 9.836, 6.975], [0.033, 1.977, 6.965], [0.002, 5.89, 6.915], [-1.973, 5.913, 8.309], [-1.973, 1.994, 8.329], [-5.921, 5.991, 8.288], [-9.799, 13.708, 8.438], [-5.767, 13.669, 8.506], [-5.986, 9.868, 8.53], [-1.966, 7.914, 9.526], [-2.036, 3.953, 9.678], [-9.681, 11.753, 9.804], [1.933, 4.066, 9.793], [-6.017, 7.824, 9.785], [-5.823, 11.758, 10.021], [-3.94, 8.266, 10.751], [-7.809, 15.062, 10.812], [-4.043, 4.069, 10.976], [-0.126, 3.68, 11.058], [-7.786, 12.367, 11.365], [-3.842, 11.097, 11.463], [2.132, 5.33, 12.349], [-0.503, 5.758, 12.512], [-3.843, 6.482, 12.533], [0.787, 0.875, 12.69], [-8.251, 14.246, 13.399], [-3.488, 8.973, 13.336], [0.686, 3.246, 13.597], [-0.699, 8.164, 13.58], [-6.087, 9.276, 13.623], [-1.978, 3.509, 14.086], [-9.577, 9.751, 13.871], [-4.06, 11.332, 14.545], [-7.037, 11.604, 14.624], [-2.36, 6.182, 14.79], [-5.207, 6.85, 14.746], [-9.728, 12.2, 14.857], [-0.761, 1.049, 14.943], [0.374, 5.533, 15.073], [-2.716, 8.607, 16.119], [-7.264, 14.056, 16.152], [1.766, 2.904, 16.284], [-3.851, 4.12, 16.241], [-5.492, 9.182, 16.189], [-8.345, 9.615, 16.242], [-1.028, 3.487, 16.512], [-4.271, 6.517, 17.536], [-1.47, 5.972, 17.638], [-3.088, 10.941, 17.45], [-8.678, 12.026, 17.534], [-5.913, 11.476, 17.476], [0.298, 0.777, 17.589], [1.395, 5.326, 17.72], [-1.871, 8.331, 18.916], [-2.984, 3.849, 19.005], [-4.645, 8.844, 18.924], [-6.272, 13.853, 18.906], [-7.413, 9.364, 18.904], [2.741, 2.643, 18.952], [-0.062, 3.244, 19.068], [-3.356, 6.139, 20.304], [-0.548, 5.642, 20.306], [-6.15, 6.688, 20.276], [-7.813, 11.75, 20.274], [-5.043, 11.182, 20.266], [-10.563, 12.349, 20.292], [2.333, 5.083, 20.302], [-0.929, 7.978, 21.672], [-2.011, 3.555, 21.705], [-3.753, 8.504, 21.62], [-9.374, 9.634, 21.611], [-6.585, 9.051, 21.641], [-8.185, 14.156, 21.644], [0.836, 2.945, 21.675]]}}, {"contact_face": "(211)", "contact_strains_percent": [-0.8, -2.8], "area_angstrom2": 77.2, "formula": "As25Ga45Nb52P27", "electron_barrier_eV": 1.19, "hole_barrier_eV": 0.62, "interface_energy_J_per_m2": 0.06, "k_mesh": [6, 2, 1], "largest_force_eV_per_angstrom": 0.072, "relaxation_settled": true, "thickest_mixed_layer_angstrom": 1.7, "contact_atoms": 52, "contact_atoms_over_3.6_angstrom_from_the_semiconductors": 22, "structure_from_the_learned_potential": {"lattice_angstrom": [[3.93, 3.931, 0.0], [-11.791, 7.861, 0.0], [-6.306, 1.333, 38.641]], "species": ["Nb", "Nb", "Nb", "Nb", "Nb", "Nb", "Nb", "Nb", "Nb", "Nb", "Nb", "Nb", "P", "P", "Nb", "Nb", "Nb", "Nb", "P", "P", "P", "P", "Nb", "Ga", "Ga", "Ga", "Ga", "Ga", "As", "As", "As", "As", "As", "Ga", "Ga", "Ga", "Ga", "Ga", "P", "P", "P", "P", "P", "Ga", "Ga", "Ga", "Ga", "Ga", "As", "As", "As", "As", "As", "Ga", "Ga", "Ga", "Ga", "Ga", "P", "P", "P", "P", "P", "Ga", "Ga", "Ga", "Ga", "Ga", "As", "As", "As", "As", "As", "Ga", "Ga", "Ga", "Ga", "Ga", "P", "P", "P", "P", "P", "Ga", "Ga", "Ga", "Ga", "Ga", "As", "As", "As", "As", "As", "Ga", "Ga", "Ga", "Ga", "Ga", "P", "P", "P", "P", "P", "Ga", "Ga", "Ga", "Ga", "Ga", "Nb", "As", "As", "As", "P", "Nb", "Nb", "Nb", "Nb", "As", "As", "Nb", "Nb", "Nb", "Nb", "Nb", "Nb", "Nb", "Nb", "Nb", "Nb", "Nb", "Nb", "Nb", "Nb", "Nb", "Nb", "Nb", "Nb", "Nb", "Nb", "Nb", "Nb", "Nb", "Nb", "Nb", "Nb", "Nb", "Nb", "Nb", "Nb"], "cartesian_positions_angstrom": [[-4.538, 7.887, -16.543], [-1.333, 4.602, -16.423], [-3.285, 2.577, -16.342], [-6.523, 5.89, -16.411], [-7.914, 11.226, -16.308], [-9.878, 9.303, -16.301], [-9.469, 6.393, -15.262], [-7.382, 8.204, -15.067], [-2.383, 6.752, -15.01], [-4.327, 4.699, -14.974], [-1.105, 1.77, -14.828], [0.888, 3.692, -14.764], [-5.088, 6.978, -14.281], [-1.903, 4.227, -13.967], [-10.599, 8.512, -13.559], [-7.491, 5.13, -13.653], [-8.473, 10.38, -13.525], [0.018, 5.888, -13.113], [-6.056, 9.805, -12.943], [-8.376, 7.612, -12.87], [2.242, 4.66, -12.651], [-5.511, 3.916, -12.728], [-3.462, 5.867, -12.536], [0.416, 2.925, -12.17], [-4.868, 8.004, -11.296], [-11.63, 7.879, -11.065], [-3.807, 3.782, -10.84], [-7.26, 7.734, -10.77], [-0.033, 5.537, -9.933], [0.004, 2.111, -9.81], [-3.879, 5.962, -9.769], [-7.882, 9.823, -9.663], [-7.911, 5.73, -9.642], [-2.042, 1.995, -8.408], [-1.892, 5.879, -8.342], [-5.887, 5.81, -8.301], [1.934, 2.022, -8.284], [-5.916, 9.87, -8.216], [-9.839, 7.914, -6.933], [-5.866, 3.88, -6.949], [-5.904, 7.83, -6.965], [1.968, 3.989, -6.974], [-1.977, 3.917, -6.984], [-7.861, 7.862, -5.61], [-3.93, 3.931, -5.61], [-3.93, 7.862, -5.61], [0.0, 0.0, -5.61], [0.0, 3.931, -5.61], [-7.861, 9.827, -4.171], [-3.93, 5.896, -4.171], [-7.861, 5.896, -4.171], [0.0, 1.965, -4.171], [0.0, 5.896, -4.171], [-9.826, 9.827, -2.731], [-5.896, 5.896, -2.731], [-5.896, 9.827, -2.731], [-1.965, 1.965, -2.731], [-1.965, 5.896, -2.731], [-9.826, 7.862, -1.39], [-5.896, 3.931, -1.39], [-5.896, 7.862, -1.39], [1.965, 3.931, -1.39], [-1.965, 3.931, -1.39], [-7.861, 7.862, -0.048], [-3.93, 3.931, -0.048], [-3.93, 7.862, -0.048], [0.0, 0.0, -0.048], [0.0, 3.931, -0.048], [-7.861, 9.827, 1.39], [-3.93, 5.896, 1.39], [-7.861, 5.896, 1.39], [0.0, 1.965, 1.39], [0.0, 5.896, 1.39], [-9.826, 9.827, 2.83], [-5.896, 5.896, 2.83], [-5.896, 9.827, 2.83], [-1.965, 1.965, 2.83], [-1.965, 5.896, 2.83], [-9.826, 7.862, 4.172], [-5.896, 3.931, 4.172], [-5.896, 7.862, 4.172], [1.965, 3.931, 4.172], [-1.965, 3.931, 4.172], [-7.861, 7.862, 5.513], [-3.93, 3.931, 5.513], [-3.93, 7.862, 5.513], [0.0, 0.0, 5.513], [0.0, 3.931, 5.513], [-7.864, 9.813, 6.944], [-3.897, 5.891, 6.903], [-7.861, 5.909, 6.97], [0.007, 1.96, 6.995], [-0.047, 5.904, 6.948], [-5.819, 5.888, 8.326], [-2.031, 2.003, 8.374], [-5.932, 9.856, 8.402], [-2.007, 5.903, 8.421], [-9.776, 9.792, 8.446], [1.943, 3.946, 9.675], [-5.791, 7.863, 9.672], [-5.89, 3.969, 9.7], [-2.02, 3.963, 9.805], [-9.854, 7.808, 9.9], [-7.695, 7.279, 10.864], [0.005, 3.296, 10.898], [-3.893, 8.55, 10.997], [-4.002, 3.669, 11.153], [-0.336, 0.788, 11.27], [-9.952, 7.504, 12.548], [-4.901, 5.612, 12.694], [-7.522, 9.121, 12.778], [0.949, 4.787, 12.822], [-2.706, 7.782, 13.06], [-7.478, 6.242, 13.559], [-0.469, 6.778, 13.745], [-5.306, 8.061, 13.735], [2.916, 3.328, 13.763], [-2.234, 4.629, 14.306], [0.87, 1.38, 14.286], [-1.895, 1.832, 15.142], [-6.494, 10.354, 15.159], [0.106, 3.802, 15.214], [-8.461, 8.37, 15.194], [-5.193, 5.1, 15.259], [-3.201, 7.042, 15.337], [-6.149, 7.353, 16.517], [-4.235, 9.379, 16.536], [2.294, 2.714, 16.592], [-0.976, 6.035, 16.651], [-2.962, 4.027, 16.754], [0.278, 0.73, 16.733], [-3.966, 6.342, 18.089], [-7.206, 9.586, 17.953], [1.282, 5.026, 17.99], [-5.927, 4.367, 18.068], [-9.17, 7.611, 17.999], [-0.684, 3.066, 18.019], [-4.932, 8.61, 19.428], [3.574, 3.986, 19.443], [-3.675, 3.391, 19.526], [-6.899, 6.65, 19.41], [1.62, 2.029, 19.37], [-1.706, 5.364, 19.485], [-9.871, 6.887, 20.796], [-1.361, 2.414, 20.791], [-4.677, 5.686, 20.972], [-7.906, 8.861, 20.865], [0.626, 4.384, 20.77], [-2.71, 7.635, 20.927]]}, "structure_relaxed_in_r2scan": {"lattice_angstrom": [[3.93, 3.931, 0.0], [-11.791, 7.861, 0.0], [-6.289, 1.383, 38.55]], "species": ["Nb", "Nb", "Nb", "Nb", "Nb", "Nb", "Nb", "Nb", "Nb", "Nb", "Nb", "Nb", "P", "P", "Nb", "Nb", "Nb", "Nb", "P", "P", "P", "P", "Nb", "Ga", "Ga", "Ga", "Ga", "Ga", "As", "As", "As", "As", "As", "Ga", "Ga", "Ga", "Ga", "Ga", "P", "P", "P", "P", "P", "Ga", "Ga", "Ga", "Ga", "Ga", "As", "As", "As", "As", "As", "Ga", "Ga", "Ga", "Ga", "Ga", "P", "P", "P", "P", "P", "Ga", "Ga", "Ga", "Ga", "Ga", "As", "As", "As", "As", "As", "Ga", "Ga", "Ga", "Ga", "Ga", "P", "P", "P", "P", "P", "Ga", "Ga", "Ga", "Ga", "Ga", "As", "As", "As", "As", "As", "Ga", "Ga", "Ga", "Ga", "Ga", "P", "P", "P", "P", "P", "Ga", "Ga", "Ga", "Ga", "Ga", "Nb", "As", "As", "As", "P", "Nb", "Nb", "Nb", "Nb", "As", "As", "Nb", "Nb", "Nb", "Nb", "Nb", "Nb", "Nb", "Nb", "Nb", "Nb", "Nb", "Nb", "Nb", "Nb", "Nb", "Nb", "Nb", "Nb", "Nb", "Nb", "Nb", "Nb", "Nb", "Nb", "Nb", "Nb", "Nb", "Nb", "Nb", "Nb"], "cartesian_positions_angstrom": [[-4.597, 7.844, -16.582], [-1.339, 4.597, -16.401], [-3.296, 2.595, -16.319], [-6.597, 5.862, -16.451], [-7.945, 11.158, -16.313], [-9.926, 9.244, -16.309], [-9.548, 6.246, -15.196], [-7.525, 8.121, -15.086], [-2.447, 6.734, -15.022], [-4.414, 4.72, -15.037], [-1.12, 1.715, -14.869], [0.857, 3.641, -14.796], [-5.209, 7.011, -14.306], [-2.052, 4.102, -14.021], [-10.672, 8.475, -13.552], [-7.492, 5.148, -13.635], [-8.565, 10.322, -13.562], [0.084, 6.019, -13.237], [-6.082, 9.868, -12.82], [-8.411, 7.615, -12.828], [2.222, 4.632, -12.658], [-5.572, 3.876, -12.727], [-3.588, 5.828, -12.605], [0.495, 2.896, -12.166], [-4.779, 7.991, -11.221], [-11.642, 7.86, -11.03], [-3.765, 3.781, -10.852], [-7.206, 7.755, -10.776], [-0.017, 5.546, -9.909], [0.005, 2.104, -9.818], [-3.88, 5.951, -9.757], [-7.886, 9.812, -9.644], [-7.907, 5.764, -9.622], [-2.04, 2.002, -8.388], [-1.878, 5.89, -8.338], [-5.882, 5.801, -8.288], [1.918, 2.024, -8.277], [-5.922, 9.871, -8.196], [-9.838, 7.916, -6.923], [-5.868, 3.881, -6.934], [-5.9, 7.826, -6.96], [1.972, 3.99, -6.965], [-1.974, 3.931, -6.976], [-7.861, 7.862, -5.61], [-3.93, 3.931, -5.61], [-3.93, 7.862, -5.61], [0.0, 0.0, -5.61], [0.0, 3.931, -5.61], [-7.861, 9.827, -4.171], [-3.93, 5.896, -4.171], [-7.861, 5.896, -4.171], [0.0, 1.965, -4.171], [0.0, 5.896, -4.171], [-9.826, 9.827, -2.731], [-5.896, 5.896, -2.731], [-5.896, 9.827, -2.731], [-1.965, 1.965, -2.731], [-1.965, 5.896, -2.731], [-9.826, 7.862, -1.39], [-5.896, 3.931, -1.39], [-5.896, 7.862, -1.39], [1.965, 3.931, -1.39], [-1.965, 3.931, -1.39], [-7.861, 7.862, -0.048], [-3.93, 3.931, -0.048], [-3.93, 7.862, -0.048], [0.0, 0.0, -0.048], [0.0, 3.931, -0.048], [-7.861, 9.827, 1.39], [-3.93, 5.896, 1.39], [-7.861, 5.896, 1.39], [0.0, 1.965, 1.39], [0.0, 5.896, 1.39], [-9.826, 9.827, 2.83], [-5.896, 5.896, 2.83], [-5.896, 9.827, 2.83], [-1.965, 1.965, 2.83], [-1.965, 5.896, 2.83], [-9.826, 7.862, 4.172], [-5.896, 3.931, 4.172], [-5.896, 7.862, 4.172], [1.965, 3.931, 4.172], [-1.965, 3.931, 4.172], [-7.861, 7.862, 5.513], [-3.93, 3.931, 5.513], [-3.93, 7.862, 5.513], [0.0, 0.0, 5.513], [0.0, 3.931, 5.513], [-7.865, 9.812, 6.937], [-3.878, 5.893, 6.899], [-7.87, 5.909, 6.974], [0.017, 1.96, 6.996], [-0.034, 5.902, 6.948], [-5.81, 5.89, 8.302], [-2.016, 1.984, 8.382], [-5.946, 9.847, 8.41], [-1.992, 5.878, 8.421], [-9.765, 9.786, 8.449], [1.966, 3.932, 9.686], [-5.801, 7.848, 9.677], [-5.863, 3.967, 9.668], [-2.009, 3.942, 9.81], [-9.862, 7.807, 9.88], [-7.72, 7.233, 10.836], [0.025, 3.286, 10.925], [-3.861, 8.515, 10.941], [-3.985, 3.663, 11.149], [-0.326, 0.768, 11.282], [-9.929, 7.423, 12.568], [-4.957, 5.725, 12.647], [-7.584, 9.118, 12.766], [0.965, 4.824, 12.811], [-2.727, 7.871, 13.026], [-7.499, 6.307, 13.639], [-0.49, 6.794, 13.739], [-5.342, 8.168, 13.771], [2.896, 3.346, 13.795], [-2.283, 4.654, 14.289], [0.86, 1.409, 14.259], [-1.94, 1.87, 15.137], [-6.558, 10.39, 15.173], [0.054, 3.827, 15.211], [-8.495, 8.39, 15.224], [-5.204, 5.143, 15.214], [-3.225, 7.092, 15.304], [-6.176, 7.374, 16.544], [-4.283, 9.41, 16.562], [2.214, 2.751, 16.58], [-1.012, 6.053, 16.604], [-2.999, 4.062, 16.733], [0.229, 0.729, 16.704], [-3.97, 6.381, 18.041], [-7.255, 9.605, 17.903], [1.215, 5.039, 17.979], [-5.931, 4.403, 18.018], [-9.206, 7.637, 17.98], [-0.744, 3.057, 18.006], [-4.921, 8.63, 19.379], [3.51, 3.996, 19.36], [-3.689, 3.418, 19.469], [-6.91, 6.692, 19.373], [1.567, 2.043, 19.301], [-1.72, 5.389, 19.444], [-9.898, 6.908, 20.689], [-1.42, 2.403, 20.721], [-4.665, 5.709, 20.893], [-7.929, 8.886, 20.776], [0.552, 4.366, 20.707], [-2.698, 7.675, 20.857]]}}], "notes_on_the_results": {"notes": ["in cells 1, 2, 3 and 4 the two interfaces together are rich in the semiconductor's anions, as the search could choose among a face's endings and add atoms; a real contact with fewer to draw on could have another barrier", "in all of its cells the two crystals have mixed, so the interface isn't abrupt: the barrier there is that of the mixed layer found, and not of the contact's own crystal and face, and the interface energy includes the heat of that reaction, as far as this thin cell and short search let it go", "the search could add or remove atoms at the chemical potentials given, as if from a reservoir, and the interface energy includes what that gained; had the two crystals been their only source, with pure elements left over or the alloy's proportions shifted, the same cells would give 0.23 J/m², or less if those elements reacted in turn", "along (001) this ordered alloy is a stack of pure planes, and the search tried only three of each face's four endings, so which parent compound's layer meets the contact, and a surplus of up to a plane, may come from that limit or from only a slight preference"]}, "run_times": ["structure search with the learned potential PET-MAD, 8 runs (94 to 183 atoms): 279 to 750 s each on 16 vCPUs (AMD EPYC, Intel Xeon).", "r²SCAN relaxation in our DFT code, 4 runs (94 to 183 atoms): 228 to 674 s each on 16 vCPUs (AMD EPYC, Intel Xeon).", "r²SCAN single point in our DFT code (94 atoms): 606 s on 16 vCPUs (AMD EPYC).", "r²SCAN single point in our DFT code, 2 runs (123 to 149 atoms): 219 to 343 s each on 16 vCPUs (AMD EPYC, Intel Xeon).", "r²SCAN single point in our DFT code (183 atoms): 152 s on 60 vCPUs (AMD EPYC)."]}